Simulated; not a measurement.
{"formula": "YMgAl", "space_group": "P-62m", "property": "Seebeck coefficient against doping and temperature", "of": {"carriers": "holes"}, "method": {"name": "Boltzmann equation at a constant relaxation time, on HSE06's bands with spin–orbit coupling, as our own script fitted them to its levels and r²SCAN's", "program": "The DFT code and BoltzTraP2 26.3.1", "known_error": "In our tests on five undoped semimetals at 300 K, it had the wrong sign in two, and missed the measured coefficients by 8 to 79 μV/K, while it gave another, Fe₂VAl, a false gap of about 1 eV. In later tests with the DFT code on ScAs and WSi₂, whose bands overlap by over 1 eV, it had the right signs, and missed their small coefficients by up to 7 μV/K. Our only test on a doped crystal whose bands overlap by over 0.1 eV in r²SCAN was Cu₃SbSe₄, which is really a semiconductor, and there it missed measured coefficients by up to 370 μV/K."}, "notes": ["Each mass is that of one parabolic band with as many holes and the same conductivity or Seebeck coefficient. Those are of the holes alone, and count the undoped crystal's own among them.", "The values without an axis are for grains of all orientations side by side.", "While one sign of carrier conducts, the coefficient depends on how the relaxation time changes with energy, and not on its length. The second set of values has scattering in proportion to the density of states, which in doped crystals missed measurements by more, nearly always falling short, and sometimes had the wrong sign. Among undoped semimetals it had the measured sign in CoSi, NbP, NbAs, TaAs and ScAs, but on r²SCAN's bands not in Fe₂VAl.", "Doping only moves the Fermi level in the static crystal's bands, which is crude at 10²¹ per cm³. Phonon drag and polarons are left out, and whether the crystal can be so doped or so heated isn't calculated."], "caution": "Some of these results are doubtful; see the notes after them.", "structure": {"cell": {"a": 7.361, "c": 4.551}, "sites": [["Y", "3f", 0.4332, 0, 0], ["Mg", "3g", 0.7591, 0, 0.5], ["Al", "1a", 0, 0, 0], ["Al", "2d", "1/3", "2/3", 0.5]], "relaxed_in": "r²SCAN", "starting_structure": "a calculated one from the Materials Project"}, "values": {"net_doping_per_cm3": [1e+18, 1e+19, 1e+20, 1e+21], "seebeck_coefficient_microvolt_per_K": {"300 K": [-10, -10, -10, 9], "600 K": [-19, -18, -17, 19], "900 K": [-22, -22, -19, 23]}, "seebeck_coefficient_with_scattering_by_density_of_states_microvolt_per_K": {"300 K": [5, 5, 4, -24], "600 K": [10, 9, 7, -26], "900 K": [7, 7, 5, -23]}, "seebeck_coefficient_by_axis_microvolt_per_K": {"a": {"300 K": [-3, -3, -3, 22], "600 K": [-8, -8, -4, 37], "900 K": [-14, -13, -7, 42]}, "c": {"300 K": [-16, -16, -15, -7], "600 K": [-26, -26, -26, -2], "900 K": [-28, -28, -28, 2]}}, "conductivity_over_relaxation_time_1e18_per_ohm_m_s": {"300 K": [77, 76, 74, 67], "600 K": [77, 77, 76, 72], "900 K": [80, 80, 79, 78]}, "conductivity_over_relaxation_time_by_axis_1e18_per_ohm_m_s": {"a": {"300 K": [47, 47, 47, 56], "600 K": [49, 49, 48, 58], "900 K": [53, 53, 53, 61]}, "c": {"300 K": [140, 130, 130, 88], "600 K": [130, 130, 130, 100], "900 K": [130, 130, 130, 110]}}, "undoped_seebeck_coefficient_microvolt_per_K": {"300 K": -10, "600 K": -19, "900 K": -22}, "undoped_seebeck_coefficient_with_scattering_by_density_of_states_microvolt_per_K": {"300 K": 5, "600 K": 10, "900 K": 7}, "undoped_seebeck_coefficient_by_axis_microvolt_per_K": {"a": {"300 K": -3, "600 K": -8, "900 K": -14}, "c": {"300 K": -16, "600 K": -26, "900 K": -28}}, "undoped_conductivity_over_relaxation_time_1e18_per_ohm_m_s": {"300 K": 77, "600 K": 77, "900 K": 80}, "undoped_conductivity_over_relaxation_time_by_axis_1e18_per_ohm_m_s": {"a": {"300 K": 47, "600 K": 49, "900 K": 53}, "c": {"300 K": 140, "600 K": 140, "900 K": 130}}, "undoped_carriers_of_each_sign_per_cm3": {"300 K": 4.1e+20, "600 K": 4.5e+20, "900 K": 5.3e+20}, "fermi_level_below_the_valence_band_top_eV": {"300 K": [0.62, 0.62, 0.64, 0.83], "600 K": [0.62, 0.63, 0.64, 0.82], "900 K": [0.63, 0.64, 0.65, 0.8]}, "conductivity_mass_in_electron_masses": {"300 K": [0.36, 0.36, 0.37, 0.48], "600 K": [0.37, 0.37, 0.38, 0.49], "900 K": [0.41, 0.41, 0.42, 0.52]}, "seebeck_mass_in_electron_masses": {"300 K": [0.39, 0.39, 0.41, 0.92], "600 K": [0.44, 0.44, 0.46, 0.92], "900 K": [0.53, 0.54, 0.56, 0.92]}, "highest_power_factor_over_relaxation_time_1e10_W_per_m_K2_s": {"300 K": 0.58, "600 K": 2.6, "900 K": 4.0}, "doping_at_that_power_factor_per_cm3": {"300 K": 1e+21, "600 K": 1e+21, "900 K": 1e+21}, "seebeck_coefficient_at_that_power_factor_microvolt_per_K": {"300 K": 9, "600 K": 19, "900 K": 23}, "overlap_of_these_bands_eV": 0.87}, "ground_state": {"method": "r²SCAN", "program": "dft", "energy_above_hull_meV_per_atom": 0, "magnetic_order": "none"}, "notes_on_the_results": {"notes": ["The bands are r²SCAN's, corrected by a fit to HSE06's own levels at 55 k-points. Near the edges the fit misses a point that is left out of it by about 18 meV, on average.", "The bands have an overlap of 0.87 eV, against an overlap of 0.74 eV in r²SCAN with spin–orbit coupling. A narrow gap or an overlap can change much with the method, and these results with it.", "Within 0.3 eV of their top, the valence bands have maxima at Γ (one valley, shared by 2 bands).", "BoltzTraP2 interpolated the bands from 622 k-points that symmetry leaves distinct, and misses further points in and around the overlap by about 2 meV.", "If the real crystal has a gap, even HSE06 may leave it too narrow or closed, since the structure was relaxed without one, which can move the bonds that set it.", "The undoped crystal's own electrons and holes change the coefficient by 10 μV/K or more up to 10²¹ per cm³ at 300 K, up to 10²¹ at 600 K and up to 10²¹ at 900 K, and the second set's often at heavier doping and lower temperature too. Those values, of which some even have their sign reversed, hang on the overlap, and on giving electrons and holes the same relaxation time.", "The undoped values hang on the overlap, and the coefficient above all on the assumption that electrons and holes have the same relaxation time. At 300, 600 and 900 K the two sets disagree even in its sign, so the bands alone don't settle it.", "The highest power factor is sought among the dopings of 10¹⁷ to 10²¹ per cm³ that give the coefficient the carriers' own sign, and leave the Fermi level within 0.5 eV of the overlap. At 300, 600 and 900 K it is still rising at one of those limits. At 300, 600 and 900 K its coefficient is under 100 μV/K in size, so the carriers' own conduction of heat would leave a poor thermoelectric.", "The remaining notes are on the crystal's structure and ground state.", "Learned potentials relaxed some other structures of this formula and put them higher, and DFT didn't calculate them, so one may still be lower."]}, "run_times": {"this_property": ["r²SCAN+SOC single point with band energies, 9 runs (9 atoms, 324 k-points): from 11 s (bands at 9 k-points) to 45 s (bands at 133 k-points) on 16 vCPUs (AMD EPYC), summing to 4.0 min.", "Gaussian-process model of a hybrid's correction to the bands, 4 runs: 4 to 6 s each on 4 vCPUs (AMD EPYC), summing to 18 s.", "HSE06+SOC single point with band energies, 3 runs (9 atoms, 36 k-points, light settings): from 5.1 min (bands at 14 k-points) to 8.8 min (bands at 18 k-points) on 16 vCPUs (AMD EPYC), summing to 20 min.", "BoltzTraP2, band interpolation and Boltzmann transport (9 atoms, 26 bands, 622 irreducible k-points): 23 s on 4 vCPUs (AMD EPYC).", "BoltzTraP2, band interpolation and search for valleys (9 atoms, 26 bands, 622 irreducible k-points): 19 s on 4 vCPUs (AMD EPYC).", "Together these used 6.4 vCPU-hours."]}}